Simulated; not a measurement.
{"formula": "Sc3RhO", "space_group": "Cmcm", "property": "orbital make-up of the electronic states", "method": {"name": "r²SCAN, with Löwdin's projections of the states", "program": "our DFT code", "known_error": "In our tests on 61 crystals, our DFT code and VASP agreed within 0.05 eV on a centre and 1 point on a share nine times in ten, but another choice of orbitals often changes a share by 10 to 60% of itself, and typically moves a centre by 0.1 eV, or by 0.3 for an early metal's d and 0.7 for a metal's p."}, "notes": ["Our DFT code projects the states on free atoms' orbitals, made orthogonal by Löwdin's method, and our own script averages over energy, so counts and shares are approximate.", "A shell's centre is the mean energy of the middle 80% of its filled states, over all its element's atoms, and its marks are the means around their 10% and 90% points. Its count includes its share of the bonds, so a formally empty shell has one too.", "What a shell has below the lowest energy that is counted, as in the 2s bands of N, O and F, is left out, so its count can be short.", "Energies are from the Fermi level, and states are counted down to −12 eV. A shell may have gaps between its marks, so its centre is a mean and needn't be a level. Weight in a distant band can pull a mark far out, and the centre too.", "Densities of states are of both spins, and are converged to about 5%, except beside narrow peaks and in dips. Those at the Fermi level are averaged over about 0.1 eV, so beside a steep edge they take in its tail.", "The rest of the states lies in shells that aren't named, such as most elements' outer s, or in no orbital, as between the atoms. Most metals' empty p shells aren't projected on, so their neighbours' counts and shares take in part of that weight.", "The d shell of Sc is wide enough to take in part of the neighbours' states, so its weight in the filled states and at the Fermi level can be too high."], "structure": {"cell": {"a": 3.283, "b": 11.553, "c": 8.472}, "sites": [["Sc", "4c", 0, 0.0541, 0.25], ["Sc", "8f", 0, 0.3682, 0.061], ["Rh", "4c", 0, 0.7412, 0.25], ["O", "4a", 0, 0, 0]], "relaxed_in": "r²SCAN", "starting_structure": "a calculated one from the Alexandria database"}, "values": {"filled_shells": {"Sc 3d": {"electrons_per_atom": 1.7, "centre_eV": -2.12, "lower_mark_eV": -5.9, "upper_mark_eV": -0.2}, "Rh 4d": {"electrons_per_atom": 8.4, "centre_eV": -2.92, "lower_mark_eV": -3.5, "upper_mark_eV": -2.1}, "O 2p": {"electrons_per_atom": 5.0, "centre_eV": -6.38, "lower_mark_eV": -6.9, "upper_mark_eV": -5.2}}, "states_at_the_fermi_level_per_eV_per_atom": 0.8, "mean_states_per_eV_per_atom_in_ranges_from_the_fermi_level": {"−1.5 to 0 eV": 0.51, "−0.3 to 0 eV": 0.62, "0 to 0.3 eV": 0.97, "0 to 1.5 eV": 0.75}, "shares_at_the_fermi_level_percent": {"Sc 3d": 71, "Rh 4d": 12, "O 2p": 1, "the rest": 16}, "states_at_the_fermi_level_per_eV_per_atom_of_its_element": {"Sc 3d": 0.94, "Rh 4d": 0.48, "O 2p": 0.038}}, "ground_state": {"method": "r²SCAN", "program": "our DFT code", "energy_above_hull_meV_per_atom": 24, "magnetic_order": "none"}, "notes_on_the_results": {"notes": ["Within 1.5 eV of the Fermi level the density of states, per eV and atom and averaged over about 0.1 eV, is highest (1.12) at the upper end of that range. Within 1.5 eV of the Fermi level it is lowest (0.33) at the lower end of that range."]}, "run_times": {"this_property": ["Our DFT code, r²SCAN single point with density of states (10 atoms, 605 k-points, 3,528-point k-mesh for the density of states): 34 s on 16 vCPUs (AMD EPYC)."]}}